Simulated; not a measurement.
{"material": "amorphous SiO₂/largely crystalline HfO₂ with an oxide layer of 75% Ba and 25% Y", "family": "dipole layers between amorphous silica and largely crystalline hafnia", "design": {"dopant": "Ba", "codopant": "Y", "share": 25}, "added_cations_1e14_per_cm2": {"Ba": 5.44, "Y": 1.81}, "method": "Learned potentials made this structure. NEP89 quenched the two films, and PET-MAD relaxed them, and then, with every mass set to 25 u, melted the middle of the stack at 5000 K, held it at 3200 K for 4.5 ps, cooled it to 1400 K in 9 ps and then to 100 K, and relaxed it. r²SCAN at 500 eV (PAW, Γ point, dipole correction) then relaxed it for up to 12 steps, towards 0.12 eV/Å. Atoms tagged 0 stayed where the potentials put them, and those tagged 2 moved as one body. The undoped stacks' and crystalline oxides' values were calculated beforehand in the DFT code, with the same PAW files. A threshold shift is the vacuum step of a blank, which is the same stack with a layer of HfO₂, less this stack's.", "check_against_measurements": "This method missed its check: for six elements, differences between mean shifts were 0.32 V off, where 0.25 was allowed and predicting no change gives 0.44. That supports a large change's direction, and not its size. The other quantities are unchecked. No measured shift was compared for Ba. Measured with Y alone, in other stacks: −0.14 V for 0.1 nm of its oxide, and −0.22 V for 0.7 nm (Zheng et al., IEEE Transactions on Electron Devices, 2022).", "limits": "There is no silicon channel, gate metal or fixed charge, and the layer was put at the interface by hand. The potentials have no explicit long-range electrostatics. PET-MAD's energies favour large dipoles more than r²SCAN's do, so it probably exaggerates differences between layers. The slab's free faces can set its gap. The melt's height is fixed by an assumed volume for each oxide, which the added thickness mostly repeats.", "note": "This is one small glass. Its step scatters from glass to glass by 0.6 to 1.2 V, depending on the layer, so only the mean of many is a prediction. A state's shares are as the DFT code divides it among the atoms, and another division would give other shares.", "zero_of_the_shifts": "The blank only adds HfO₂ to HfO₂, which should shift nothing, yet its vacuum step lies 0.26 ± 0.05 V from that of the stack with no layer, for an unknown cause. So the zero of these shifts is unsure by about that much, and those from the blank were mostly more negative than the measured ones.", "threshold_shift_of_all_cells_V": {"mean": -1.22, "standard_error": 0.086, "cells": 128, "mean_from_the_stack_with_no_layer": -0.955}, "r2SCAN": {"vacuum_step_hafnia_less_silica_eV": -1.367, "slab_gap_eV": 4.304, "highest_filled_state_shares": {"O": 0.95, "Si": 0.0, "Hf": 0.03, "Ba": 0.02, "Y": 0.0}, "lowest_empty_state_shares": {"O": 0.44, "Si": 0.0, "Hf": 0.52, "Ba": 0.03, "Y": 0.01}, "threshold_shift_V": -0.577, "largest_force_left_eV_per_angstrom": 0.11, "dopants": {"Ba": {"effective_coordination_number": 4.98, "oxygen_bond_angstrom": 2.654, "share_of_its_oxygens_on_Si": 0.64, "share_of_its_oxygens_on_Hf": 0.41}, "Y": {"effective_coordination_number": 6.02, "oxygen_bond_angstrom": 2.296, "share_of_its_oxygens_on_Si": 0.27, "share_of_its_oxygens_on_Hf": 0.91}}, "Si_O_Si_bridges": 43, "oxygens_on_one_Si": 10, "O_O_bonds": 0}, "structure_from_the_learned_potentials": {"cell_angstrom": [10.5, 10.5, 30.0], "elements": "O O O O O Si Si O Si Si Si Si O O O O O O Si O O O Si O Si Si O Si Si O O O O O O Si O O O O Si O O O O Si Si Si O O O Si Si Si O O O O O O O Si O O O Si O O Si Si O O Hf Hf O Hf Hf O Hf O O O O O Hf O O O O Hf O O Hf Hf Hf Hf Hf O Hf O O Hf Hf O O O O O O O O Hf O O Hf O Hf O O O O O Hf O O Hf O O O O O Hf O O O O Hf O Hf O O O Hf O O O Ba Ba Ba O O O Ba O Ba Ba Y Y O O O", "tags": "11100010101011010011110001001100010111001110101101010011110111000111000021212112221112111112212111112221211122222222222121111112212221112112122211111111111111111", "positions_angstrom": [[7.39, 0.674, 9.971], [1.458, 6.267, 11.373], [8.642, 9.842, 13.184], [3.056, 2.138, 5.492], [9.836, 2.84, 7.785], [6.588, 8.017, 8.741], [8.982, 5.886, 12.125], [6.633, 6.939, 7.537], [2.687, 8.283, 9.529], [5.746, 5.693, 7.049], [6.86, 3.872, 12.447], [9.728, 3.36, 6.23], [9.369, 9.557, 10.605], [3.726, 9.92, 13.38], [7.892, 8.933, 8.587], [2.6, 0.821, 11.374], [4.562, 0.267, 6.659], [6.863, 2.815, 7.725], [6.214, 6.577, 11.616], [1.198, 2.896, 12.48], [6.369, 3.889, 13.958], [6.346, 7.304, 10.17], [1.737, 2.535, 6.326], [1.404, 1.349, 7.402], [3.181, 6.99, 6.905], [0.512, 6.524, 10.052], [0.522, 5.616, 8.734], [4.098, 9.515, 7.526], [9.835, 9.686, 12.138], [0.462, 8.575, 12.529], [2.936, 9.624, 8.677], [5.341, 8.984, 8.415], [10.031, 4.957, 6.355], [0.131, 0.622, 12.273], [1.696, 6.51, 6.504], [1.181, 1.581, 11.454], [3.321, 8.737, 10.972], [0.493, 7.101, 16.006], [3.284, 7.019, 8.539], [5.412, 4.876, 8.411], [3.69, 10.144, 11.803], [0.569, 1.781, 9.94], [6.091, 4.931, 11.466], [1.871, 3.975, 7.094], [3.074, 3.382, 14.407], [6.883, 3.196, 6.13], [0.643, 5.492, 16.21], [1.532, 3.132, 14.127], [3.531, 8.483, 6.403], [0.639, 4.38, 14.904], [0.426, 2.668, 5.37], [1.017, 7.021, 12.786], [5.512, 3.273, 8.525], [0.095, 1.511, 8.357], [1.077, 7.991, 9.608], [7.685, 6.828, 12.36], [9.504, 6.291, 10.632], [10.129, 6.226, 13.193], [6.562, 4.777, 6.0], [5.168, 0.262, 11.32], [6.889, 2.273, 12.008], [8.52, 10.17, 9.378], [9.449, 0.382, 8.259], [4.343, 6.039, 6.325], [8.344, 2.953, 5.522], [6.2, 1.39, 10.799], [5.481, 2.573, 9.965], [5.201, 7.154, 12.676], [0.892, 5.282, 7.195], [4.426, 1.811, 6.283], [4.299, 2.592, 7.706], [5.72, 2.302, 5.435], [7.383, 1.759, 24.2], [1.941, 10.492, 18.94], [2.13, 0.615, 24.62], [0.432, 8.017, 20.48], [3.882, 1.766, 24.2], [0.383, 3.858, 19.069], [2.093, 5.363, 19.276], [2.127, 5.869, 24.628], [0.38, 3.019, 22.621], [9.13, 8.308, 24.569], [7.419, 9.557, 18.979], [6.449, 1.003, 17.562], [3.739, 2.847, 20.584], [5.635, 0.615, 24.623], [2.148, 7.091, 13.865], [2.247, 1.572, 20.233], [2.423, 1.046, 17.27], [7.213, 3.079, 20.503], [3.804, 3.924, 18.885], [0.378, 5.544, 22.813], [3.878, 7.019, 24.197], [5.69, 0.018, 19.203], [9.131, 9.676, 23.091], [8.53, 0.668, 17.923], [7.638, 8.098, 20.414], [5.493, 4.247, 20.925], [9.287, 5.351, 19.297], [9.245, 9.334, 20.979], [9.128, 5.867, 24.63], [0.379, 1.762, 24.2], [5.631, 9.68, 23.094], [0.088, 1.054, 18.625], [5.63, 5.871, 24.627], [9.015, 2.162, 16.656], [5.367, 5.153, 16.988], [2.254, 4.224, 20.99], [7.382, 0.294, 22.802], [5.629, 3.057, 24.575], [9.131, 3.054, 24.583], [2.129, 9.682, 23.091], [2.127, 8.31, 24.563], [0.379, 8.27, 22.61], [7.381, 7.016, 24.2], [0.379, 0.297, 22.805], [9.13, 4.426, 23.108], [7.389, 3.016, 22.621], [5.626, 8.311, 24.569], [8.354, 1.643, 19.8], [3.881, 8.271, 22.611], [9.166, 6.743, 20.821], [5.355, 5.383, 18.935], [5.823, 7.029, 20.136], [7.89, 7.23, 15.658], [9.228, 7.756, 16.904], [9.763, 5.177, 17.058], [7.385, 8.266, 22.613], [3.879, 5.543, 22.814], [5.628, 9.435, 20.97], [3.883, 0.297, 22.807], [5.63, 4.431, 23.105], [2.132, 3.056, 24.575], [9.021, 4.036, 20.959], [2.185, 6.891, 20.776], [7.332, 4.427, 18.963], [0.378, 7.018, 24.197], [2.128, 9.427, 20.897], [3.877, 8.04, 20.425], [9.129, 0.61, 24.621], [0.712, 8.973, 18.701], [7.382, 5.543, 22.813], [2.127, 4.429, 23.104], [3.882, 3.019, 22.618], [0.446, 6.479, 19.027], [3.917, 9.565, 18.9], [1.81, 9.601, 14.987], [7.585, 4.64, 16.06], [4.102, 5.694, 14.533], [3.701, 6.597, 18.872], [0.91, 1.841, 14.906], [1.908, 4.923, 17.071], [8.922, 1.748, 14.084], [9.117, 9.718, 16.64], [6.598, 8.759, 14.149], [4.402, 2.597, 16.553], [0.642, 2.585, 17.133], [0.029, 2.296, 20.511], [8.264, 7.06, 18.541], [5.482, 1.757, 20.18], [8.473, 4.332, 12.347]]}, "structure_after_r2SCAN": {"cell_angstrom": [10.5, 10.5, 30.0], "elements": "O O O O O Si Si O Si Si Si Si O O O O O O Si O O O Si O Si Si O Si Si O O O O O O Si O O O O Si O O O O Si Si Si O O O Si Si Si O O O O O O O Si O O O Si O O Si Si O O Hf Hf O Hf Hf O Hf O O O O O Hf O O O O Hf O O Hf Hf Hf Hf Hf O Hf O O Hf Hf O O O O O O O O Hf O O Hf O Hf O O O O O Hf O O Hf O O O O O Hf O O O O Hf O Hf O O O Hf O O O Ba Ba Ba O O O Ba O Ba Ba Y Y O O O", "tags": "11100010101011010011110001001100010111001110101101010011110111000111000021212112221112111112212111112221211122222222222121111112212221112112122211111111111111111", "positions_angstrom": [[7.456, 0.698, 9.958], [1.516, 6.134, 11.315], [8.81, 9.832, 13.176], [3.056, 2.138, 5.492], [9.836, 2.84, 7.785], [6.588, 8.017, 8.741], [9.026, 5.841, 12.093], [6.633, 6.939, 7.537], [2.72, 8.273, 9.529], [5.746, 5.693, 7.049], [6.86, 3.88, 12.354], [9.728, 3.36, 6.23], [9.386, 9.501, 10.572], [3.706, 9.979, 13.311], [7.892, 8.933, 8.587], [2.75, 0.739, 11.131], [4.562, 0.267, 6.659], [6.863, 2.815, 7.725], [6.259, 6.617, 11.646], [1.332, 2.728, 12.322], [6.34, 3.908, 13.844], [6.356, 7.354, 10.197], [1.737, 2.535, 6.326], [1.404, 1.349, 7.402], [3.181, 6.99, 6.905], [0.549, 6.505, 10.048], [0.522, 5.616, 8.734], [4.098, 9.515, 7.526], [9.931, 9.572, 12.076], [0.472, 8.384, 12.428], [2.936, 9.624, 8.677], [5.341, 8.984, 8.415], [10.031, 4.957, 6.355], [0.358, 0.425, 12.168], [1.696, 6.51, 6.504], [1.326, 1.435, 11.316], [3.424, 8.664, 10.946], [0.7, 6.496, 16.032], [3.284, 7.019, 8.539], [5.412, 4.876, 8.411], [3.789, 10.096, 11.734], [0.586, 1.743, 9.902], [6.131, 4.976, 11.39], [1.871, 3.975, 7.094], [3.359, 3.022, 14.121], [6.883, 3.196, 6.13], [0.825, 4.89, 16.027], [1.794, 2.892, 13.92], [3.531, 8.483, 6.403], [1.02, 4.239, 14.51], [0.426, 2.668, 5.37], [1.075, 6.858, 12.734], [5.512, 3.273, 8.525], [0.095, 1.511, 8.357], [1.115, 7.981, 9.644], [7.763, 6.815, 12.345], [9.541, 6.29, 10.618], [10.193, 6.079, 13.162], [6.562, 4.777, 6.0], [5.27, 0.192, 11.273], [6.919, 2.274, 11.956], [8.539, 10.153, 9.371], [9.449, 0.382, 8.259], [4.343, 6.039, 6.325], [8.344, 2.953, 5.522], [6.236, 1.37, 10.768], [5.484, 2.549, 9.952], [5.314, 7.144, 12.79], [0.892, 5.282, 7.195], [4.426, 1.811, 6.283], [4.299, 2.592, 7.706], [5.72, 2.302, 5.435], [7.379, 0.991, 23.944], [1.909, 9.796, 18.658], [2.126, -0.152, 24.363], [0.426, 7.28, 20.246], [3.878, 0.998, 23.944], [0.397, 3.162, 18.915], [2.109, 4.641, 19.065], [2.123, 5.102, 24.371], [0.376, 2.251, 22.365], [9.126, 7.541, 24.313], [7.427, 8.812, 18.685], [6.437, 0.221, 17.225], [3.742, 2.091, 20.324], [5.631, -0.152, 24.367], [2.225, 7.012, 13.778], [2.24, 0.825, 19.968], [2.437, 0.356, 17.035], [7.201, 2.339, 20.252], [3.819, 3.209, 18.662], [0.374, 4.777, 22.557], [3.874, 6.252, 23.941], [5.693, -0.726, 18.898], [9.127, 8.909, 22.835], [8.519, 0.059, 17.61], [7.635, 7.37, 20.145], [5.493, 3.485, 20.686], [9.294, 4.612, 19.11], [9.241, 8.591, 20.723], [9.124, 5.1, 24.374], [0.375, 0.994, 23.944], [5.627, 8.912, 22.838], [0.087, 0.378, 18.36], [5.626, 5.104, 24.371], [9.011, 1.542, 16.371], [5.364, 4.559, 16.815], [2.28, 3.47, 20.751], [7.378, -0.474, 22.546], [5.625, 2.29, 24.318], [9.127, 2.286, 24.327], [2.125, 8.915, 22.835], [2.123, 7.543, 24.307], [0.375, 7.503, 22.354], [7.377, 6.248, 23.943], [0.375, -0.47, 22.549], [9.126, 3.658, 22.852], [7.385, 2.249, 22.365], [5.622, 7.544, 24.313], [8.339, 0.92, 19.519], [3.877, 7.504, 22.355], [9.168, 5.987, 20.605], [5.354, 4.67, 18.751], [5.838, 6.299, 19.93], [8.273, 6.728, 15.553], [9.534, 7.248, 16.928], [9.985, 4.253, 16.716], [7.381, 7.498, 22.357], [3.875, 4.776, 22.558], [5.621, 8.714, 20.689], [3.879, -0.47, 22.551], [5.626, 3.664, 22.849], [2.128, 2.289, 24.319], [9.011, 3.277, 20.725], [2.163, 6.158, 20.54], [7.345, 3.709, 18.735], [0.374, 6.25, 23.941], [2.108, 8.683, 20.613], [3.869, 7.337, 20.174], [9.125, -0.157, 24.365], [0.592, 8.274, 18.439], [7.378, 4.776, 22.557], [2.123, 3.662, 22.848], [3.878, 2.251, 22.362], [0.432, 5.764, 18.761], [3.905, 8.835, 18.631], [1.79, 9.418, 14.771], [7.632, 4.347, 15.93], [4.124, 5.463, 14.432], [3.71, 5.896, 18.678], [1.096, 1.672, 14.755], [2.031, 4.205, 16.902], [9.135, 1.818, 13.736], [9.232, 9.135, 16.425], [7.048, 8.516, 14.414], [4.41, 2.018, 16.227], [0.612, 2.03, 16.96], [0.011, 1.532, 20.28], [8.32, 6.317, 18.304], [5.49, 1.025, 19.857], [8.486, 4.295, 12.265]]}, "run_times": ["melt and quench of 2 cells with the learned potential PET-MAD, 64 runs (161 atoms): 1,936 to 6,638 s each on 4 vCPUs (AMD EPYC, Intel Xeon).", "r²SCAN relaxation, 128 runs (161 atoms): 107 to 960 s each on 16 vCPUs (AMD EPYC, Intel Xeon).", "HSE06 single point, 4 runs (161 atoms): 423 to 945 s each on 16 vCPUs (AMD EPYC, Intel Xeon)."]}